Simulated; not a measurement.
{"formula": "In2NbBr4Cl2", "space_group": "C2/m", "property": "effective masses", "method": {"name": "r²SCAN+rVV10 without spin–orbit coupling or phonons, as the bare bands' conductivity masses, averaged over each edge's carriers at 300 K", "program": "The DFT code and BoltzTraP2 26.3.1", "known_error": "We have no test on magnets, whose masses depend strongly on the functional."}, "notes": ["A carrier's mass is the harmonic mean over directions.", "The distance to the next band is the least at one k-point, among the states within 0.1 eV of the edge.", "The masses are averaged over magnetic domains.", "Spin–orbit coupling on its heavy atoms can change the masses markedly.", "The moments are held in their order, which a real crystal may have lost at 300 K. Another order, even of nearly the same energy, can halve or double a heavy mass.", "The remaining notes are on the crystal's structure and ground state.", "Without a U, the gap in r²SCAN+rVV10 of a compound with moments on an open d shell can be several times too narrow.", "r²SCAN+rVV10 can choose the wrong magnetic order, or give one to a crystal that really has none."], "caution": "Some of these results are doubtful; see the notes after them.", "structure": {"cell": {"a": 11.906, "b": 7.439, "c": 7.601, "beta": 128.9}, "sites": [["In", "4i", 0.248, 0, 0.7481], ["Nb", "2a", 0, 0, 0], ["Br", "8j", 0.0359, 0.2458, 0.7953], ["Cl", "4i", 0.2499, 0, 0.3031]], "relaxed_in": "r²SCAN+rVV10", "starting_structure": "a calculated one from the Alexandria database"}, "values": {"electron_mass_mₑ": 2.2, "electron_masses_by_direction_mₑ": {"at 20° from the normal to the bc plane": 1.8, "at 20° from c": 2.5, "along b": 2.5}, "electron_density_of_states_mass_mₑ": 2.9, "effective_density_of_conduction_states_at_300_K_per_cm3": 1.2e+20, "distance_to_the_next_conduction_band_of_its_spin_eV": 0.01, "hole_mass_mₑ": 2.0, "hole_masses_by_direction_mₑ": {"at 16° from a": 1.1, "along b": 3.0, "at 16° from the normal to the ab plane": 3.9}, "hole_density_of_states_mass_mₑ": 3.0, "effective_density_of_valence_states_at_300_K_per_cm3": 1.3e+20, "distance_to_the_next_valence_band_of_its_spin_eV": 1.08}, "ground_state": {"method": "r²SCAN+rVV10", "program": "dft", "energy_above_hull_meV_per_atom": 60, "magnetic_order": "antiferromagnetic"}, "notes_on_the_results": {"notes": ["The gap of these bands, 0.33 eV, is well under HSE06's, 1.23, so their edges may be other states than the real ones, or have other shapes.", "The magnetic cell is twice as large as the crystal's primitive cell. That folds the bands, so the next band can be the same one, brought from another wavevector.", "The remaining notes are on the crystal's structure and ground state.", "The crystal's strongest bonds, judged by their lengths, formed layers before its relaxation, and now form a three-dimensional network."]}, "run_times": {"this_property": ["r²SCAN+rVV10 single point with band energies, 5 runs (18 atoms, 72 k-points, spin-polarised): from 39 s (bands at 51 k-points) to 98 s (bands at 320 k-points) on 16 vCPUs, summing to 5.8 min.", "BoltzTraP2, band interpolation and Boltzmann transport (18 atoms, 8 bands, 575 irreducible k-points): 6 s on 4 vCPUs (Intel Xeon).", "Together these used 93 vCPU-minutes."]}}